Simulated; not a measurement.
{"formula": "Cs2NpO2Se2", "space_group": "C2/m", "property": "magnetic ground state among collinear orders", "method": {"name": "r²SCAN+rVV10", "program": "dft", "known_error": "On compounds of Ce, Yb and the actinides in our tests, it told rightly whether a magnet has a net moment or is an antiferromagnet in 29 of 41, and gave moments to 30 of 43 that have no magnetic order."}, "notes": ["The moments are spins alone, and a site's is that within a sphere whose radius is about 0.4 of its atom's shortest bond.", "The values with spin–orbit coupling rest on a further run, with no atom moved and the spins started along c. All the others leave it out. A small change in an actinide's spin doesn't show that the coupling matters little.", "A partly filled 5f shell has several states in r²SCAN, and a calculation can end in one that is up to 0.1 eV per atom above the lowest, with another gap and another ranking of the magnetic orders.", "The moments on neptunium are the spins alone, without the orbital moment, which opposes the spin and is usually as large or larger. The real moments on neptunium, and their order, may be quite different, or they may vanish.", "r²SCAN puts the filled 5f levels of neptunium too high and the empty ones too low, so the real gap may be much wider than r²SCAN's.", "With spin–orbit coupling a gap in r²SCAN+rVV10 is usually too narrow, so it needn't be nearer the real one than the gap without."], "caution": "Some of these results are doubtful; see the notes after them.", "values": {"magnetic_order": "antiferromagnetic", "kind_of_order_is_decided_in_this_method": true, "net_moment_μB_per_formula_unit": 0.0, "site_moments_μB": {"Np": [0.99, -0.99], "O": [0.05, -0.05]}, "with_spin_orbit": {"sizes_of_spin_moments_μB": {"Np": 0.88}}, "without_it_on_the_same_k_points": {"sizes_of_spin_moments_μB": {"Np": 0.99}}, "list_of_orders": [{"order": "the ground state's order (spins opposed in all of the Np–Np pairs at 4.27 Å, half at 7.15 Å and half at 7.80 Å)", "energy_meV_per_magnetic_atom": -10.4}, {"order": "spins opposed in none of the Np–Np pairs at 4.27 Å, none at 7.15 Å and all at 7.80 Å", "energy_meV_per_magnetic_atom": -0.5}, {"order": "spins opposed in none of the Np–Np pairs at 4.27 Å, all at 7.15 Å and none at 7.80 Å", "energy_meV_per_magnetic_atom": -0.5}, {"order": "spins opposed in none of the Np–Np pairs at 4.27 Å, all at 7.15 Å and all at 7.80 Å", "energy_meV_per_magnetic_atom": 0.0}, {"order": "parallel spins", "energy_meV_per_magnetic_atom": 0}]}, "structure": {"cell": {"a": 13.637, "b": 4.269, "c": 7.991, "beta": 119.77}, "sites": [["Cs", "4i", 0.1793, 0, 0.7007], ["Np", "2a", 0, 0, 0], ["O", "4i", 0.1467, 0, 0.0637], ["Se", "4i", 0.4594, 0, 0.7385]], "relaxed_in": "r²SCAN+rVV10", "starting_structure": "a calculated one from the Alexandria database"}, "ground_state": {"method": "r²SCAN+rVV10", "program": "dft", "energy_above_hull_meV_per_atom": 105}, "notes_on_the_results": {"notes": ["By their coarse meshes of k-points, the list's energies can be several meV off.", "Spins are opposed in all of the Np–Np pairs at 4.27 Å. The spins form alternating (1 1 −1) layers, 3.8 Å apart.", "This is the lowest state found from six collinear starts. The list's distances and energies, per Np, are from rougher runs with fewer k-points, on the structure relaxed from parallel spins. With the full k-points, and relaxed only where that promised a gain, this state lies 10.4 meV per Np below parallel spins. Relaxing this order promised next to no gain, so its structure is the one to which the parallel start relaxed. The list leaves out the state without moments, which lies at +660."]}}